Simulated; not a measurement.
{"formula": "Mg2TeSe", "space_group": "Cm", "property": "relaxed structure and formation energy", "method": {"name": "r²SCAN+rVV10", "program": "dft", "known_error": "On compounds with a large volume per atom in our tests, it missed measured formation enthalpies by 0.06 eV per atom and volumes by 1.7% on average. Its competing phases and elements may have used any of our builds. Put on one zero, their energies agreed within 0.13 meV per atom in nine of ten, but about one magnetic run in fifty ended in another state."}, "notes": ["A learned potential took the relaxation's first steps, and DFT finished it. No distortion of lower symmetry was looked for, except any that an order of spins or orbitals brings, so the crystal may be unstable against one.", "The values with spin–orbit coupling rest on a further run, with no atom moved. All the others leave it out.", "The hull is built from a list of measured and predicted phases of these elements, in the same method. Most of those were relaxed by a learned potential and then loosely by DFT, which in a few left the potential's cell as it was.", "A label such as Mg1 counts that element's sites, in the structure's order.", "The formation energy is relative to hcp Mg, trigonal Te and trigonal Se.", "The gap in r²SCAN+rVV10 is typically 20 to 30% too narrow, by our tests.", "With spin–orbit coupling a gap in r²SCAN+rVV10 is usually too narrow, so it needn't be nearer the real one than the gap without."], "values": {"formation_energy_eV_per_atom": -1.225, "energy_above_hull_meV_per_atom": 26, "cohesive_energy_eV_per_atom": 3.43, "band_gap_eV": 2.73, "gap_is_direct": false, "least_direct_gap_eV": 2.78, "density_g_per_cm3": 3.59, "volume_Å3_per_atom": 29.48, "magnetic_order": "none", "formation_energy_with_spin_orbit_eV_per_atom": -1.22, "band_gap_with_spin_orbit_eV": 2.63, "least_direct_gap_with_spin_orbit_eV": 2.63, "dimensions_of_bonding": 3, "is_polar": true, "nearest_neighbours_Å": {"Mg–Se": 2.57, "Mg–Te": 2.76}, "neighbours": {"Mg1 and Mg3": "2 Se at 2.58 to 2.60 Å and 2 Te at 2.76 to 2.78 Å [MgSe₂Te₂ tetrahedron, angles 104 to 116°]", "Mg2": "1 Se at 2.57 Å and 3 Te (2 at 2.76 and 1 at 2.78 Å) [MgSeTe₃ tetrahedron, angles 105 to 114°]", "Mg4": "3 Se (1 at 2.57 and 2 at 2.60 Å) and 1 Te at 2.78 Å [MgSe₃Te tetrahedron, angles 105 to 115°]", "Te1 and Te2": "4 Mg at 2.76 to 2.78 Å", "Se1 and Se2": "4 Mg at 2.57 to 2.60 Å"}, "lowest_mixture_of_other_formulas": [{"formula": "MgSe", "space_group": "Fm-3m", "share_of_atoms": 0.5, "formation_energy_eV_per_atom": -1.473, "structure_is_from": "the Materials Project"}, {"formula": "MgTe", "space_group": "P6_3mc", "share_of_atoms": 0.5, "formation_energy_eV_per_atom": -1.029, "structure_is_from": "the Materials Project"}], "energy_above_that_mixture_meV_per_atom": 26}, "structure": {"cell": {"a": 14.476, "b": 4.377, "c": 7.567, "beta": 100.3}, "sites": [["Mg", "2a", 0, 0, 0], ["Mg", "2a", 0.2345, 0, 0.7426], ["Mg", "2a", 0.4795, 0, 0.4596], ["Mg", "2a", 0.7451, 0, 0.2121], ["Te", "2a", 0.4294, 0, 0.7971], ["Te", "2a", 0.6741, 0, 0.5307], ["Se", "2a", 0.1814, 0, 0.0488], ["Se", "2a", 0.9257, 0, 0.2862]], "relaxed_in": "r²SCAN+rVV10", "before_relaxation": {"source": "a calculated one from the Alexandria database", "space_group": "Cm", "cell": {"a": 14.649, "b": 4.421, "c": 7.66, "beta": 100.18}, "sites": [["Mg", "2a", 0, 0, 0], ["Mg", "2a", 0.2346, 0, 0.7444], ["Mg", "2a", 0.4809, 0, 0.4613], ["Mg", "2a", 0.7458, 0, 0.2146], ["Te", "2a", 0.4293, 0, 0.7975], ["Te", "2a", 0.6747, 0, 0.5327], ["Se", "2a", 0.1815, 0, 0.0506], ["Se", "2a", 0.9264, 0, 0.2873]]}}, "notes_on_the_results": {"notes": ["Through their 2 Te and 2 Se, Mg1 and Mg3 each share corners with 12 Mg (Mg–Se/Te–Mg 105 to 115°). Through its 3 Te and 1 Se, Mg2 shares corners with 12 Mg (Mg–Se/Te–Mg 105 to 112°). Through its 1 Te and 3 Se, Mg4 shares corners with 12 Mg (Mg–Se/Te–Mg 107 to 115°).", "Another structure of this formula, one from Alexandria in space group I-42d, lies 3 meV per atom below the crystal, which counts as a tie, and has nearly the same volume.", "No moments survive from a start with parallel spins.", "The band gap is indirect, from a point near k = (0.8, 0, −0.29) to Γ. The least direct gap lies at Γ. Here k is in the reciprocal axes of the conventional cell."]}, "run_times": {"relaxation_and_ground_state": ["The learned potential PET-MAD, first guess at the structure, which DFT may not use (8 atoms): 12 s on 4 vCPUs (Intel Xeon).", "r²SCAN+rVV10 single point, 3 runs (8 atoms): from 9 s (30 k-points) to 21 s (48 k-points, spin-polarised) on 4 vCPUs (AMD EPYC), summing to 50 s.", "r²SCAN+rVV10 relaxation (8 atoms, 48 k-points, 4 steps): 6 s on 16 vCPUs (AMD EPYC).", "r²SCAN+rVV10 single point with band energies (8 atoms, 48 k-points, bands at 97 k-points): 8 s on 16 vCPUs (AMD EPYC).", "r²SCAN+rVV10 single point with band energies, 2 runs (8 atoms, 48 k-points): 12 s (bands at 16 k-points) and 12 s (bands at 11 k-points) on 4 vCPUs (AMD EPYC).", "r²SCAN+rVV10+SOC single point with band energies, 2 runs (8 atoms, 30 k-points): 10 s (bands at 10 k-points) and 17 s (with a search for the band edges over many further k-points) on 16 vCPUs.", "Together these used 17 vCPU-minutes."]}}